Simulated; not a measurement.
{"step": "Al(CH3CH(CH2)CH3)2* + TiCl4* → Al(CH3CH(CH2)CH3)2Cl* + TiCl3*", "abbreviations": {"CH3CH(CH2)CH3": "isobutyl, C4H9"}, "face": "Al₃Ti(110)", "about": "Part of a network of reactions for the thermal atomic layer deposition of Al3Ti on itself. The slab was cut from the crystal at rev-vdW-DF2's lattice (a = 3.833, c = 8.610 Å), and is 8.1 Å thick, with its lowest 57% of atoms held and Al outermost. In rev-vdW-DF2 it had the lowest surface energy of 23 endings of 9 low-index faces that aren't polar, each in its smallest cell, at chemical potentials midway between those of the film's equilibria with its two neighbouring solids. In rev-vdW-DF2's tests of this slab with Cl, CO and an adatom, a finer k-mesh than the energies' moved an energy of adsorption by up to 0.03 eV (1.9%), a wider cell (where the site was the same) by 0.007 eV (0.5%), and more held layers by 0.07 eV (4.5%), where the percentages are of those energies' mean size.", "method": "Plane-wave PAW DFT in our DFT code. rev-vdW-DF2 made the structures and vibrations, from starts that learned potentials proposed, and r²SCAN+rVV10, optB88-vdW and RPBE are single points on those structures. optB88-vdW is close kin to rev-vdW-DF2, so their agreement shows little, and RPBE has no dispersion, so it binds large fragments too weakly. A star marks what is adsorbed. Each fragment is alone in its cell on a clean face, where a film that grows is crowded and rough. Energies are electronic, with no zero-point energy unless they say so. The slab is Al88Ti24, with its lowest 64 atoms held, in a cell of 1.87 nm² by 27.5 Å, with a dipole correction. Its k-mesh is 2×2 shifted for structures and 2×2 shifted for energies, which are extrapolated from a Gaussian smearing of 0.2 eV. Each energy had a search for lower electronic states. rev-vdW-DF2's also tested for a magnet, and the other methods have spin only where it found one. Wavenumbers are with the slab held still, so by the reduced mass the stretch of a bond to one of its atoms is too low, by up to about half where that atom is much the lighter. Reactants and products are each at their lowest found, and apart, from runs that aren't among those timed here. For a metal complex that any cycle doses, a whole silane, H2, O2, O3 and N2O, that is only among the forms in which it lands from the gas. Atoms count as bonded within 1.22 times the sum of their covalent radii plus 0.1 Å, and hollows of different stacking aren't told apart.", "search": "The learned potential PET-MAD began 18 scans and 40 guesses with the bonds half made, and refined the lowest, which it also tried at 24 other places. Another learned potential climbed from 32 copies of the lowest tops. DFT tried 3 of the lowest paths, and a lower one may exist. Moves between sites and conformers are taken to be faster than the step. One calculator jumped between all these structures, which is the likely cause of any warning on its trajectory's energy.", "known_errors": ["Against 15 barriers of small molecules on Ru, Rh, Ir and NiAl, derived from measurements (three are those of functionals that match molecular beams, one of them RPBE), the mean absolute error was 0.41 eV (46% of the mean size) in rev-vdW-DF2, 0.50 (55%) in r²SCAN+rVV10, 0.35 (39%) in optB88-vdW and 0.16 (18%) in RPBE. On average rev-vdW-DF2 put the 7 from the gas 0.56 eV (77%) too low, the 5 splittings on the surface 0.29 eV (31%) too low and the 3 recombinations 0.28 eV (22%) too high. In rev-vdW-DF2, 29 differences between them of over 0.2 eV (0.87 on average) were 58% off, and 86% had the right sign. So rev-vdW-DF2 missed our pass mark (0.2 eV and 25%, with differences under 50% off and 85% right in sign). RPBE met it. Trends between faces are barely tested. No measured case had a halogen, a precursor or a large ligand, or was on Mo or a silicide.", "In all 26 whole reactions that were checked against tabulated enthalpies (of metal halides, carbonyls and RuO₄), all four methods put the way from the gaseous precursor to the film too far uphill, by a mean 1.6 to 1.9 eV a molecule (47% to 57% of the mean size). Their spread doesn't show this error, and how it's shared among the steps is unknown.", "A random 162 steps were searched again on PET-MAD alone, about three times as hard and from another seed. In rev-vdW-DF2 its top was over 0.1 eV lower (about 14% of a typical barrier) in 24, and that much higher in 11. Only 10 of the lower ones were converged saddles that lead to the products, and those were at most 0.5 eV lower.", "As a test of the program alone, VASP made r²SCAN+rVV10 single points on the same structures for 1099 steps of smaller fragments without spin. Its barriers differed from our DFT code's by a mean 0.004 eV (0.6% of their mean size), and by at most 0.03."], "outcome": "The top is a saddle that was converged on DFT's forces, with a negative curvature along its mode. DFT relaxations from its two sides gave the structures before and after it. Those could stop at 0.05 eV/Å, so either may be a shelf and no true minimum.", "top_above_the_reactants_eV": {"rev-vdW-DF2": 0.62, "r²SCAN+rVV10": 0.64, "optB88-vdW": 0.58, "RPBE": 0.83, "range": "0.25 eV, 37% of their mean size (0.06 eV without RPBE)"}, "reaction_energy_eV": {"rev-vdW-DF2": 0.31, "r²SCAN+rVV10": 0.17, "optB88-vdW": 0.33, "RPBE": 0.42, "range": "0.25 eV, 81% of their mean size (0.16 eV without RPBE)", "signs": "agree"}, "rates": {"about": "By transition-state theory, at kT/h over the highest in free energy of the top and the two sides, with no tunnelling, diffusion or count of equivalent paths. Where two fragments meet, a constant is per site, and is to be multiplied by both coverages. The adsorbate's atoms vibrate harmonically on a rigid slab, with imaginary modes and those under 50 cm⁻¹ raised to that, which understates the entropy of what is loosely bound.", "°C": [200, 300, 400], "forward": {"rev-vdW-DF2_zero_point_change_to_the_top_eV": -0.01, "rev-vdW-DF2_prefactor_over_the_top_at_300_°C_per_s": "1.7e+12", "log10_rate_constant_per_s": {"rev-vdW-DF2": [5.7, 6.9, 7.7], "r²SCAN+rVV10": [5.5, 6.7, 7.5], "optB88-vdW": [6.1, 7.2, 7.9], "RPBE": [3.4, 5.0, 6.1], "range": [2.7, 2.2, 1.8], "range_without_RPBE": [0.6, 0.5, 0.4]}}, "backward": {"rev-vdW-DF2_zero_point_change_to_the_top_eV": 0.0, "rev-vdW-DF2_prefactor_over_the_top_at_300_°C_per_s": "1.4e+12", "log10_rate_constant_per_s": {"rev-vdW-DF2": [8.9, 9.5, 9.9], "r²SCAN+rVV10": [7.1, 8.0, 8.6], "optB88-vdW": [9.4, 9.9, 10.3], "RPBE": [7.7, 8.5, 9.0], "range": [2.3, 1.9, 1.7], "range_without_RPBE": [2.3, 1.9, 1.7]}}}, "in_rev-vdW-DF2": {"apart": {"Al(CH3CH(CH2)CH3)2*": "Al to 4 Al and 1 Ti", "TiCl4*": "Ti to 4 Al and 1 Ti; Cl to 1 Al (×4)", "Al(CH3CH(CH2)CH3)2Cl*": "Al to 3 Al and 1 Ti; C to 1 Al; Cl to 1 Al", "TiCl3*": "Ti to 4 Al and 1 Ti; Cl to 1 Al (×3)"}, "along_the_path": {"before": {"eV_against_the_top_on_the_structures_mesh": -0.58, "parting_Ti28–Cl32_Å": 2.42, "forming_Al1–Cl32_Å": 3.11, "bonded": "Al to 4 Al and 1 Ti; Ti to 4 Al and 1 Ti; Cl to 1 Al (×4)"}, "top": {"eV_against_the_top_on_the_structures_mesh": 0.0, "parting_Ti28–Cl32_Å": 3.55, "forming_Al1–Cl32_Å": 2.53, "bonded": "Al to 2 Al and 1 Ti; Ti to 4 Al and 1 Ti; Cl to 1 Al (×3); Cl to 2 Al"}, "after": {"eV_against_the_top_on_the_structures_mesh": -0.57, "parting_Ti28–Cl32_Å": 4.96, "forming_Al1–Cl32_Å": 2.39, "bonded": "Al to 4 Al and 1 Ti; C to 1 Al; Ti to 4 Al and 1 Ti; Cl to 1 Al (×4)"}}, "at_the_top": {"bonds_to_the_slab_Å": {"Al1–Al(s)": [3.04, 3.07], "Al1–Ti(s)": [3.08], "Ti28–Ti(s)": [2.68], "Ti28–Al(s)": [2.89, 2.92, 2.99, 3.06], "Cl29–Al(s)": [2.38], "Cl30–Al(s)": [2.4], "Cl31–Al(s)": [2.44], "Cl32–Al(s)": [2.55, 2.79]}, "own_bonds_Å": {"Al1–C2": 2.01, "C2–C5": 1.54, "C5–C7": 1.53, "C5–C11": 1.53, "Al1–C15": 2.02, "C15–C18": 1.54, "C18–C20": 1.53, "C18–C24": 1.53, "Ti28–Cl29": 2.4, "Ti28–Cl30": 2.4, "Ti28–Cl31": 2.35, "Al1–Cl32": 2.53}, "bader_charge_e": -1.71, "bader_charges_e": {"Al1": 1.69, "C2": -0.67, "C5": 0.09, "C7": 0.03, "C11": 0.02, "C15": -0.65, "C18": 0.08, "C20": 0.03, "C24": 0.01, "Ti28": 1.17, "Cl29": -0.74, "Cl30": -0.76, "Cl31": -0.73, "Cl32": -0.85}, "work_function_eV": {"clean": 4.31, "with_it": 4.5}, "d_band_centre_of_the_bonded_atoms_when_clean_eV": 1.23, "moment_of_the_cell_μB": 0.28, "largest_move_of_a_slab_atom_Å": 0.1, "wavenumbers_cm-1": "54i 40 53 57 63 69 74 76 86 90 93 96 102 105 128 134 137 142 156 165 171 177 183 203 234 241 246 273 273 278 284 294 338 342 378 387 406 411 556 599 620 661 800 811 888 900 923 929 940 946 987 997 1042 1048 1143 1144 1149 1154 1189 1192 1262 1282 1290 1307 1344 1345 1359 1363 1374 1377 1421 1429 1436 1438 1445 1446 1451 1456 2742 2825 2871 2882 2899 2907 2910 2921 2926 2932 2970 2982 2988 2992 2996 3000 3004 3017", "structure_Å": "Al1 0.00 0.00 1.83; C2 1.00 -1.49 2.73; H3 1.76 -1.85 2.02; H4 0.27 -2.34 2.83; C5 1.69 -1.31 4.10; H6 2.38 -0.44 4.02; C7 0.71 -1.02 5.24; H8 -0.01 -1.85 5.35; H9 0.13 -0.10 5.06; H10 1.24 -0.90 6.19; C11 2.53 -2.54 4.44; H12 3.09 -2.41 5.38; H13 3.25 -2.77 3.64; H14 1.88 -3.42 4.56; C15 -1.46 0.96 2.84; H16 -0.93 1.20 3.78; H17 -1.62 1.94 2.36; C18 -2.82 0.35 3.19; H19 -3.46 0.41 2.28; C20 -3.53 1.17 4.28; H21 -3.63 2.22 3.98; H22 -4.53 0.77 4.50; H23 -2.94 1.14 5.21; C24 -2.76 -1.13 3.58; H25 -3.76 -1.53 3.79; H26 -2.32 -1.74 2.78; H27 -2.14 -1.27 4.48; Ti28 5.06 1.64 1.46; Cl29 7.29 1.78 2.35; Cl30 4.80 -0.53 2.44; Cl31 4.58 3.77 2.34; Cl32 1.61 1.90 2.28; Ti(s) 0.21 -0.09 -1.25; Al(s) -2.18 -0.96 -0.05; Al(s) 0.48 2.47 0.06; Ti(s) 5.01 1.59 -1.21; Al(s) 2.57 0.73 -0.06; Al(s) 7.46 2.42 0.06; Al(s) 5.25 4.17 0.03; Al(s) 4.74 -1.00 0.09"}}, "notes": ["Whatever has over nine atoms other than H is in a wider cell than the rest. Each energy is taken against its own cell's clean slab.", "Past the top further bonds part, to give Al(CH3CH(CH2)CH3)Cl* + TiCl3* + CH3CH(CH2)CH3*, so the path doesn't end at the equation's products, and any backward rate follows only from detailed balance."], "doubts": ["Some of these results are doubtful; see the notes after them."], "notes_on_the_results": {"doubts": ["TiCl3* has a moment in r²SCAN+rVV10 that differs from rev-vdW-DF2's by over 2 μB, so that energy may include the slab's own magnetism."]}, "run_times": ["a search for a fragment's poses with the learned potential PET-MAD (139 atoms): 1,130 s on 16 vCPUs (AMD EPYC).", "a search for a step's saddles with the learned potential PET-MAD (144 atoms): 2,810 s on 16 vCPUs (AMD EPYC).", "rev-vdW-DF2 search for a saddle and its ends in our DFT code, with the learned potential PET-MAD choosing the steps, 2 runs (144 atoms): 2,035 to 6,329 s each on 16 vCPUs (Intel Xeon).", "rev-vdW-DF2 relaxation of a slab in our DFT code (112 atoms): 39 s on 16 vCPUs (AMD EPYC).", "rev-vdW-DF2 single point on a slab in our DFT code, with a search for lower electronic states, 3 runs (112 to 144 atoms): 21 to 208 s each on 16 vCPUs (AMD EPYC).", "r²SCAN+rVV10 single point on a slab in our DFT code, with a search for lower electronic states, 2 runs (112 to 144 atoms): 121 to 1,614 s each on 16 vCPUs (AMD EPYC, Intel Xeon).", "optB88-vdW single point on a slab in our DFT code, with a search for lower electronic states, 2 runs (112 to 144 atoms): 41 to 653 s each on 16 vCPUs (AMD EPYC, Intel Xeon).", "RPBE single point on a slab in our DFT code, with a search for lower electronic states, 2 runs (112 to 144 atoms): 27 to 304 s each on 16 vCPUs (AMD EPYC, Intel Xeon).", "searches for saddles and their ends with a learned potential, and not DFT (144 atoms): 36 s on one shared H100.", "rev-vdW-DF2 force constants of an adsorbate by finite differences in our DFT code, 6 runs (144 atoms): 1,050 to 1,992 s each on 16 vCPUs (AMD EPYC, Intel Xeon)."]}